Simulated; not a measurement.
{"formula": "Mn3GeC", "space_group": "I4/mcm", "property": "phonon spectrum", "method": {"name": "harmonic phonons by finite displacements in r²SCAN", "program": "The DFT code for the forces and phonopy 4.13 for the interpolation, with our own scripts for the force constants and sums", "known_error": "In our tests on crystals that r²SCAN makes magnetic metals, the highest optical frequency at Γ, without any longitudinal shift, was typically 4% from the measured one and at worst 19% (12 crystals), but it gave a stable ferromagnet (hcp Co) a large imaginary mode in two programs."}, "notes": ["The force constants are from frozen waves at 4 distinct wavevectors, on a superlattice that is at least 10 Å across.", "The electrons are smeared by 0.15 eV, which weakens any anomaly that comes from the Fermi surface.", "The sums over the modes are given whether or not the crystal survives to each temperature, and leave out anharmonicity, thermal expansion, the electrons' part and the spins' part.", "The forces are those of its calculated ferrimagnetic order at 0 K.", "The k-points can move a metal's low modes far: in our tests a denser mesh raised one by half in one metal, and made a large imaginary one real in another.", "An instability that the Fermi surface causes between the calculated wavevectors could be missed, as could a weak one to a uniform strain.", "The Debye temperature is that of a Debye spectrum with the same mean frequency, and can lie far from the usual one, which rests on the sound waves.", "The dispersion's lines are in the reciprocal axes of the conventional cell, and run from Γ up to the wave that doubles the primitive cell. A point with * is interpolated, which is least sure for the lowest branches, and can make a real mode imaginary.", "Wavevectors q are in the reciprocal axes of the conventional cell.", "The remaining notes are on the crystal's structure and ground state.", "A real form can lie above another if it is made at high pressure or temperature. DFT can also misrank two forms, as r²SCAN puts rutile above anatase, and hcp Co above bcc.", "r²SCAN can give a metal moments that are too large, or that the real one lacks, and can choose the wrong order."], "values": {"has_imaginary_modes": false, "highest_frequency_cm-1": 679, "optical_frequencies_at_gamma_cm-1": [125, 125, 156, 156, 185, 185, 197, 204, 209, 218, 218, 232, 232, 239, 240, 254, 263, 267, 267, 300, 372, 468, 538, 606, 606, 668, 668], "frequencies_at_zone_boundary_cm-1": {"q = (0, 0, 1)": [87, 87, 109, 109, 114, 127, 127, 167, 190, 203, 203, 223, 225, 225, 230, 237, 237, 250, 250, 260, 269, 277, 305, 357, 472, 531, 606, 606, 665, 665], "q = (1/2, 0, 1/2)": [97, 97, 135, 135, 143, 143, 175, 175, 185, 185, 204, 204, 212, 212, 227, 227, 253, 253, 261, 261, 288, 288, 298, 298, 480, 480, 640, 640, 667, 667], "q = (1/2, 1/2, 0)": [110, 129, 143, 150, 157, 162, 169, 169, 175, 178, 181, 198, 204, 220, 224, 230, 237, 244, 249, 254, 255, 301, 307, 324, 463, 532, 624, 628, 671, 679]}, "dispersion_cm-1": {"(ζ, 0, 0)": {"ζ = 0": [0, 0, 0, 125, 125, 156, 156, 185, 185, 197, 204, 209, 218, 218, 232, 232, 239, 240, 255, 263, 267, 267, 300, 372, 468, 538, 606, 606, 668, 668], "ζ = 1/2*": [80, 87, 128, 142, 145, 160, 166, 170, 171, 186, 201, 202, 217, 224, 229, 240, 245, 246, 254, 260, 261, 296, 302, 310, 451, 516, 639, 641, 666, 667], "ζ = 1": [87, 87, 109, 109, 114, 127, 127, 167, 190, 203, 203, 223, 225, 225, 230, 237, 237, 250, 250, 260, 269, 277, 305, 357, 472, 531, 606, 606, 665, 665]}, "(ζ, ζ, 0)": {"ζ = 0": [0, 0, 0, 125, 125, 156, 156, 185, 185, 197, 204, 209, 218, 218, 232, 232, 239, 240, 255, 263, 267, 267, 300, 372, 468, 538, 606, 606, 668, 668], "ζ = 1/4*": [63, 95, 112, 132, 138, 166, 170, 177, 183, 183, 197, 203, 210, 224, 226, 236, 242, 248, 250, 257, 261, 276, 300, 344, 457, 527, 620, 646, 653, 676], "ζ = 1/2": [110, 129, 143, 150, 157, 162, 169, 169, 175, 178, 181, 198, 204, 220, 224, 230, 237, 244, 249, 254, 255, 301, 307, 324, 463, 532, 624, 628, 671, 679]}, "(0, 0, ζ)": {"ζ = 0": [0, 0, 0, 125, 125, 156, 156, 185, 185, 197, 204, 209, 218, 218, 232, 232, 239, 240, 255, 263, 267, 267, 300, 372, 468, 538, 606, 606, 668, 668], "ζ = 1/2*": [53, 53, 115, 115, 122, 146, 146, 152, 179, 196, 196, 218, 218, 230, 233, 233, 254, 255, 261, 261, 262, 288, 289, 358, 495, 504, 606, 606, 666, 666], "ζ = 1": [87, 87, 109, 109, 114, 127, 127, 167, 190, 203, 203, 223, 225, 225, 230, 237, 237, 250, 250, 260, 269, 277, 305, 357, 472, 531, 606, 606, 665, 665]}}, "density_of_states": {"bin_width_cm-1": 40, "percent_of_modes": [0, 1, 7, 12, 16, 19, 16, 7, 2, 0, 0, 3, 3, 1, 0, 6, 8]}, "mean_frequency_cm-1": 283, "mean_frequency_by_element_cm-1": {"Mn": 226, "Ge": 177, "C": 562}, "debye_temperature_of_the_mean_frequency_K": 544, "widest_gap_cm-1": 79, "branch_groups": [{"branches": 24, "range_cm-1": [0, 372], "kinetic_energy_percent": {"Mn": 73, "Ge": 25}}, {"branches": 2, "range_cm-1": [451, 538], "kinetic_energy_percent": {"C": 92}}, {"branches": 4, "range_cm-1": [606, 679], "kinetic_energy_percent": {"C": 91}}], "zero_point_energy_meV_per_atom": 52.7, "vibrational_free_energy_meV_per_atom": {"50 K": 53, "100 K": 51, "200 K": 40, "298 K": 20, "600 K": -80, "1000 K": -270}, "vibrational_entropy_J_per_K_mol_atoms": {"50 K": 1.1, "100 K": 5.6, "200 K": 15.6, "298 K": 23.3, "600 K": 39.1, "1000 K": 51.5}, "isochoric_heat_capacity_J_per_K_mol_atoms": {"50 K": 3.1, "100 K": 10.4, "200 K": 17.9, "298 K": 20.9, "600 K": 23.7, "1000 K": 24.5}, "isochoric_specific_heat_at_298_K_J_per_g_K": 0.419, "mean_on_site_force_constant_N_per_m": {"Mn": 190, "Ge": 153, "C": 236}, "rms_displacement_along_one_axis_at_298_K_Å": {"Mn": 0.067, "Ge": 0.072, "C": 0.069}, "rms_displacement_along_one_axis_at_0_K_Å": {"Mn": 0.04, "Ge": 0.039, "C": 0.054}, "rms_displacement_by_axis_at_298_K_Å": {"Mn": {"c": 0.066, "perpendicular to c": 0.067}, "Ge": {"c": 0.065, "perpendicular to c": 0.076}, "C": {"c": 0.073, "perpendicular to c": 0.067}}}, "structure": {"cell": {"a": 5.28, "c": 8.343}, "sites": [["Mn", "4a", 0, 0, 0.25], ["Mn", "8h", 0.1727, 0.6727, 0], ["Ge", "4b", 0, 0.5, 0.25], ["C", "4c", 0, 0, 0]], "relaxed_in": "r²SCAN", "starting_structure": "a measured one from the Crystallography Open Database"}, "ground_state": {"method": "r²SCAN", "program": "dft", "energy_above_hull_meV_per_atom": 37, "magnetic_order": "ferrimagnetic"}, "notes_on_the_results": {"notes": ["The zone's boundary is listed only where a wave doubles the cell. The softest mode there has 67% of its kinetic energy on Mn and 30% on Ge, and moves the atoms mostly perpendicular to c.", "The remaining notes are on the crystal's structure and ground state.", "The crystal lies 37 meV per atom above another structure of this formula, one built by analogy with a form of V₃GeC, in space group Cmcm."]}, "run_times": {"this_property": ["r²SCAN single point, 26 runs (spin-polarised): from 15 s (10 atoms, 10×10×10 k-mesh) to 3.3 min (20 atoms, 500 k-points) on 16 vCPUs (AMD EPYC), summing to 57 min.", "phonopy, phonon spectrum and thermal properties from given force constants (10 atoms): 2 s on 4 vCPUs (AMD EPYC).", "phonopy, phonon density of states from given force constants (10 atoms): 2 s on 4 vCPUs (AMD EPYC).", "phonopy, phonon dispersion from given force constants (10 atoms): 2 s on 4 vCPUs (AMD EPYC).", "Together these used 15 vCPU-hours."]}}